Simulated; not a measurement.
{"step": "SiHCl3* → SiCl3* + H*", "covered_by": "F*, 24 in the cell, or 15.7 a nm²", "face": "TaSi₂(10-12)", "about": "Part of a network of reactions for the thermal atomic layer deposition of TaSi2 on itself. The slab was cut from the crystal at rev-vdW-DF2's lattice (a = 4.800, c = 6.586 Å), and is 7.6 Å thick, with its lowest 52% of atoms held and Si outermost. In rev-vdW-DF2 it had the lowest surface energy of 24 endings of 6 low-index faces that aren't polar, each in its smallest cell, at chemical potentials midway between those of the film's equilibria with its two neighbouring solids. In rev-vdW-DF2's tests of this slab with Cl, CO and an adatom, a finer k-mesh than the energies' moved an energy of adsorption by up to 0.009 eV (0.6%), a wider cell (where the site was the same) by 0.01 eV (0.7%), and more held layers by 0.06 eV (3.8%), where the percentages are of those energies' mean size.", "method": "Plane-wave PAW DFT in our DFT code. rev-vdW-DF2 made the structures and vibrations, from starts that learned potentials proposed, and r²SCAN+rVV10, optB88-vdW and RPBE are single points on those structures. optB88-vdW is close kin to rev-vdW-DF2, so their agreement shows little. RPBE has no dispersion, so it binds large fragments too weakly, to the slab and to each other. A star marks what is adsorbed. Energies are electronic, with no zero-point energy unless they say so. PET-MAD ran with D3 dispersion. The slab is Ta27Si60, with its lowest 45 atoms held, in a cell of 1.53 nm² by 25 Å, with a dipole correction. Its k-mesh is 2×2 shifted for structures and 3×3 shifted for energies, which are extrapolated from a Gaussian smearing of 0.2 eV. Each energy had a search for lower electronic states. rev-vdW-DF2's also tested for a magnet, and the other methods have spin only where it found one. In a bond or a structure the slab's atoms are marked (s) and the layer's (l), and z is from the slab's highest atom under the layer alone. Atoms count as bonded within 1.22 times the sum of their covalent radii plus 0.1 Å, and hollows of different stacking aren't told apart. Wavenumbers are with the slab held still, so by the reduced mass the stretch of a bond to one of its atoms is too low, by up to about half where that atom is much the lighter. The layer is held still too, so the stretch of a heavy atom's bond to one of its light atoms can be several times too low. The layer's copies are spectators, and whatever the equation names is added to them. Every structure has that same count, which stay whole on the slab but are arranged anew, and its energy is taken against the layer alone, as its own search arranged it, which needn't be the lowest way. What is added can squeeze the spectators into the rest of a small cell, which can cost more than on a wide face at this coverage. Only a metal atom that is added, bare or in a complex, may bond to spectators, and not if one of its ligands is their like. Any other bond to one counts as another species, and so as another step. Whether such a layer would form, or last at a process's temperature, isn't tested here. Each reactant and product is at its lowest found, in a cell of its own with the whole layer. But SiHCl3* was sought by landing the free molecule, so a lower form may lie behind a barrier. A path may pass through such a form, and the values still count from the given one.", "the_layer_alone_in_rev-vdW-DF2": {"copies_by_their_bonds": {"F to 1 Si": 12, "F to 1 Si and 1 Ta": 11, "F to 2 Si": 1}, "it_rebuilds_the_face": "It moves atoms of the slab by up to about 1.8 Å."}, "search": "The learned potential PET-MAD began 18 scans and 40 guesses with the bonds half made, tried tops in 112 further arrangements of the spectators, and refined the lowest. DFT tried 2 of its lowest paths, and a lower one may exist. Moves between sites, of the spectators too, are taken to be faster than the step.", "known_errors": ["Against 15 barriers of small molecules on Ru, Rh, Ir and NiAl, derived from measurements (three are those of functionals that match molecular beams, one of them RPBE), the mean absolute error was 0.41 eV (46% of the mean size) in rev-vdW-DF2, 0.50 (55%) in r²SCAN+rVV10, 0.35 (39%) in optB88-vdW and 0.16 (18%) in RPBE. On average rev-vdW-DF2 put the 7 from the gas 0.56 eV (77%) too low, the 5 splittings on the surface 0.29 eV (31%) too low and the 3 recombinations 0.28 eV (22%) too high. In rev-vdW-DF2, 29 differences between them of over 0.2 eV (0.87 on average) were 58% off, and 86% had the right sign. So rev-vdW-DF2 missed our pass mark (0.2 eV and 25%, with differences under 50% off and 85% right in sign). RPBE met it. Trends between faces are barely tested. No measured case had a halogen, a precursor or a large ligand, or was on Mo or a silicide.", "That check is of clean faces. Among spectators only two values were checked, water's binding among O on Ru and CO's barrier to burning among O on Rh (with 0.44 of a layer, against the measured 0.5), and the mean absolute error was 0.18 eV (20% of the mean size) in rev-vdW-DF2, 0.33 (37%) in r²SCAN+rVV10, 0.18 (21%) in optB88-vdW and 0.27 (30%) in RPBE. These are too few for a pass.", "A lower arrangement may exist. A fragment that is no step's reactant has seldom had such a start.", "Of 161 random states and tops on covered faces, a search twice as long from another seed found one lower by over 0.1 eV for 29 (18%), by 1.12 eV at most, and only a higher one for 25. It found one for 1 of the 2 that had none.", "In 14 random cases with no spin in the narrower cells, VASP's r²SCAN+rVV10 gave the saddles' heights over their two ends within 0.008 eV of this program's on average (1.0% of their mean size), and 0.04 eV at worst."], "outcome": "The top is a saddle that was converged on DFT's forces, with a negative curvature along its mode. DFT relaxations from its two sides gave the structures before and after it. Those could stop at 0.05 eV/Å, so either may be a shelf and no true minimum.", "top_above_the_free_molecule_eV": {"covered": {"r²SCAN+rVV10": 0.84, "optB88-vdW": 0.92, "RPBE": 2.15, "signs": "agree"}}, "in_rev-vdW-DF2": {"apart": {"H*": "H to 1 Si and 1 Ta"}, "along_the_path": {"before": {"eV_against_the_top_on_the_structures_mesh": -0.97, "parting_Si2–H3_Å": 1.51, "bonded": "no bond to the slab"}, "top": {"eV_against_the_top_on_the_structures_mesh": 0.0, "parting_Si2–H3_Å": 2.15, "bonded": "Si to 1 Si; H to 1 Si"}, "after": {"eV_against_the_top_on_the_structures_mesh": -1.4, "parting_Si2–H3_Å": 3.26, "bonded": "Si to 1 Si; H to 1 Si and 1 Ta"}}, "at_the_top": {"bonds_to_the_slab_Å": {"Si2–Si(s)": [2.65], "H3–Si(s)": [1.53]}, "own_bonds_Å": {"Cl1–Si2": 2.04, "Si2–Cl4": 2.04, "Si2–Cl5": 2.03}, "bader_charge_e": -0.29, "bader_charges_e": {"Cl1": -0.69, "Si2": 2.27, "H3": -0.54, "Cl4": -0.66, "Cl5": -0.68}, "work_function_eV": {"the_layer_alone": 6.37, "with_it": 5.95}, "wavenumbers_cm-1": "561i 28 47 59 82 94 96 172 176 256 446 577 588 733 1933", "to_the_nearest_spectators_Å": ["H3–F(l) 2.53", "Si2–F(l) 2.87", "Cl5–F(l) 3.14"], "structure_Å": "Cl1 0.00 0.00 3.01; Si2 0.65 -1.36 1.64; H3 0.16 0.12 0.16; Cl4 0.01 -3.23 2.14; Cl5 2.67 -1.26 1.50; Si(s) -0.89 -0.81 -0.44; F(l) -0.98 2.34 -0.27; F(l) -2.04 -1.02 0.69; F(l) 2.19 -0.37 -1.46"}}, "notes": ["In rev-vdW-DF2 the reactant's state has a rearranged layer and slab, which by themselves lie 0.60 eV below those against which the top is taken. The path wasn't joined to it, so no energy or rate is taken from that state.", "On the clean face's lowest proposed path DFT found no saddle, as it only falls towards the products, so there is no top to compare."], "notes_on_the_results": {"doubts": ["H*, with the layer, moves an atom of the slab by about 1.8 Å, so it doesn't simply lie on the face as that was cut.", "The top, with the layer, moves an atom of the slab by about 1.76 Å, so it doesn't simply lie on the face as that was cut."]}, "run_times": ["a search for a fragment's layers with the learned potential PET-MAD (123 atoms): 4,101 s on 16 vCPUs (AMD EPYC).", "anneals by molecular dynamics, and relaxations with a learned potential, and not DFT (111 atoms): 147 s on one shared H100.", "relaxations with a learned potential, and not DFT (111 atoms): 2 s on one shared H100.", "rev-vdW-DF2 relaxation of a slab in our DFT code, 5 runs (111 atoms): 88 to 185 s each on 16 vCPUs (AMD EPYC).", "rev-vdW-DF2 single point on a slab in our DFT code, with a search for lower electronic states, 4 runs (111 to 116 atoms): 29 to 358 s each on 16 vCPUs (AMD EPYC).", "a search for a fragment's poses with the learned potential PET-MAD (92 atoms): 491 s on 16 vCPUs (AMD EPYC).", "a search for a step's saddles with the learned potential PET-MAD, 2 runs (92 to 116 atoms): 1,798 to 2,300 s each on 16 vCPUs (AMD EPYC).", "a search for a fragment's poses among spectators with the learned potential PET-MAD (116 atoms): 1,100 s on 16 vCPUs (AMD EPYC).", "rev-vdW-DF2 search for a saddle and its ends in our DFT code, with the learned potential PET-MAD choosing the steps (116 atoms): 950 s on 16 vCPUs (AMD EPYC).", "r²SCAN+rVV10 single point on a slab in our DFT code, with a search for lower electronic states, 2 runs (111 to 116 atoms): 510 to 518 s each on 16 vCPUs (Intel Xeon).", "optB88-vdW single point on a slab in our DFT code, with a search for lower electronic states, 2 runs (111 to 116 atoms): 70 to 96 s each on 16 vCPUs (AMD EPYC).", "RPBE single point on a slab in our DFT code, with a search for lower electronic states, 2 runs (111 to 116 atoms): 65 to 115 s each on 16 vCPUs (AMD EPYC, Intel Xeon).", "rev-vdW-DF2 force constants of an adsorbate by finite differences in our DFT code (116 atoms): 606 s on 16 vCPUs (AMD EPYC)."]}